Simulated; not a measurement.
{"formula": "MgPdAu2", "space_group": "P4/mmm", "property": "relaxed structure and formation energy", "method": {"name": "r²SCAN", "program": "our DFT code", "known_error": "On alloys and other crystals with few anions or none in our tests, it missed measured formation enthalpies by 0.05 eV per atom and volumes by 1.5% on average. Its competing phases and elements may have used one too. Put on one zero, their energies agreed within 0.13 meV per atom in nine of ten, but about one magnetic run in fifty ended in another state."}, "notes": ["A learned potential took the relaxation's first steps, and DFT finished it. No distortion of lower symmetry was looked for, except any that an order of spins or orbitals brings, so the crystal may be unstable against one.", "The values with spin–orbit coupling rest on a further run, with no atom moved. All the others leave it out. In our tests on six compounds, our DFT code and VASP differed by 0.01 eV per atom on average in the coupling's effect on the formation energy.", "The hull is built from a list of measured and predicted phases of these elements, in the same method. Most of those were relaxed by a learned potential and then loosely by DFT, which in a few left the potential's cell as it was.", "In our tests the cohesive energies of 22 transition metals missed by 0.4 eV per atom on average, and a compound carries its elements' errors in proportion.", "The states at the Fermi level are averaged over about 0.1 eV."], "values": {"formation_energy_eV_per_atom": -0.536, "energy_above_hull_meV_per_atom": 0, "cohesive_energy_eV_per_atom": 3.7, "band_gap_eV": 0.0, "states_at_fermi_level_per_eV_per_atom": 0.19, "unenhanced_sommerfeld_coefficient_mJ_per_K2_per_mol_of_atoms": 0.44, "density_g_per_cm3": 13.31, "volume_Å3_per_atom": 16.36, "magnetic_order": "none", "formation_energy_with_spin_orbit_eV_per_atom": -0.548, "band_gap_with_spin_orbit_eV": 0.0, "states_at_fermi_level_with_spin_orbit_per_eV_per_atom": 0.19, "dimensions_of_bonding": 3, "is_polar": false, "nearest_neighbours_Å": {"Au–Au": 2.84, "Mg–Pd": 2.84}, "neighbours": {"Mg": "4 Pd at 2.84 Å and 8 Au at 2.85 Å [cuboctahedron]", "Pd": "4 Mg at 2.84 Å and 8 Au at 2.85 Å [cuboctahedron]", "Au": "4 Au at 2.84 Å, 4 Mg at 2.85 Å and 4 Pd at 2.85 Å [cuboctahedron]"}, "lowest_mixture_of_other_formulas": [{"formula": "Mg2Pd3Au3", "space_group": "Pmmm", "share_of_atoms": 0.5, "formation_energy_eV_per_atom": -0.554, "structure_is_from": "OQMD"}, {"formula": "Mg2PdAu5", "space_group": "Pbam", "share_of_atoms": 0.5, "formation_energy_eV_per_atom": -0.458, "structure_is_from": "Alexandria"}], "energy_above_that_mixture_meV_per_atom": -30}, "structure": {"cell": {"a": 4.019, "c": 4.051}, "sites": [["Mg", "1a", 0, 0, 0], ["Pd", "1c", 0.5, 0.5, 0], ["Au", "2e", 0, 0.5, 0.5]], "relaxed_in": "r²SCAN", "before_relaxation": {"source": "a calculated one from the Alexandria database", "space_group": "P4/mmm", "cell": {"a": 4.083, "c": 4.05}, "sites": [["Mg", "1a", 0, 0, 0], ["Pd", "1c", 0.5, 0.5, 0], ["Au", "2e", 0, 0.5, 0.5]]}}, "notes_on_the_results": {"notes": ["The formation energy is relative to hcp Mg, fcc Pd (ferromagnetic in r²SCAN, unlike the real metal; the moments lower it by about 10 meV per atom) and fcc Au.", "Learned potentials relaxed some other structures of this formula and put them higher, and DFT didn't calculate them. The nearest is in space group Fm-3m, and is estimated to lie about 95 meV per atom higher.", "The relaxed crystal is itself among the listed phases, one from Alexandria.", "No lower state came from starting with parallel spins.", "Its electrons could fill whole bands, but these overlap the next by at least 1.94 eV."]}, "run_times": {"relaxation_and_ground_state": ["The learned potential PET-MAD, first guess at the structure, which DFT may not use (4 atoms): 14 s on 4 vCPUs (AMD EPYC).", "Our DFT code, r²SCAN single point, 4 runs (4 atoms): from 7 s (432 k-points, light settings) to 11 s (432 k-points, spin-polarised, light settings) on 4 vCPUs (AMD EPYC), summing to 36 s.", "Our DFT code, r²SCAN relaxation (4 atoms, 588 k-points, 5 steps): 10 s on 4 vCPUs (AMD EPYC).", "Our DFT code, r²SCAN relaxation (4 atoms, 3,168 k-points, 6 steps): 11 s on 16 vCPUs (AMD EPYC).", "Our DFT code, r²SCAN single point with band energies (4 atoms, 686 k-points, bands at 292 k-points): 11 s on 4 vCPUs (AMD EPYC).", "Our DFT code, r²SCAN single point with density of states (4 atoms, 2,000 k-points): 13 s on 4 vCPUs (AMD EPYC).", "Our DFT code, r²SCAN+SOC single point with density of states (4 atoms, 2,000 k-points): 15 s on 16 vCPUs (AMD EPYC).", "Together these used 13 vCPU-minutes."]}}